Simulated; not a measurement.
{"formula": "CaB2O4", "space_group": "Pbcn", "property": "elastic stiffness", "method": {"name": "r²SCAN, from the stresses under strains of about 1% with the atoms relaxed, at 0 K", "program": "dft", "known_error": "In our tests of r²SCAN on semiconductors and insulators without moments, the bulk modulus was typically 6% from the measured one (167 crystals), and the shear modulus 4%, mostly too high (57)."}, "notes": ["The constants are the independent ones, in Voigt's notation, with x along a and y in the plane of a and b.", "The first three moduli are a polycrystal's, as Hill's means of Reuss's and Voigt's bounds, and they give the sound speeds and the Debye temperature. The hydrostatic bulk modulus is a single crystal's, in the limit of zero pressure. The minimum conductivity is Cahill's estimate of what vibrations alone would carry in the same solid fully disordered, at high temperature, and isn't the crystal's.", "An elastically stable crystal can still have unstable vibrations.", "The remaining notes are on the crystal's structure and ground state.", "A real form can lie above another if it is made at high pressure or temperature. DFT can also misrank two forms, as r²SCAN puts rutile above anatase, and hcp Co above bcc.", "The gap in r²SCAN is typically 20 to 30% too narrow, by our tests."], "caution": "Some of these results are doubtful; see the notes after them.", "structure": {"cell": {"a": 11.601, "b": 4.284, "c": 6.19}, "sites": [["Ca", "4c", 0, 0.2258, 0.25], ["B", "8d", 0.1924, 0.3287, 0.6263], ["O", "8d", 0.0864, 0.2278, 0.5906], ["O", "8d", 0.2079, 0.3482, 0.1493]], "relaxed_in": "r²SCAN", "starting_structure": "a measured one from the Crystallography Open Database"}, "values": {"bulk_modulus_GPa": 84.1, "shear_modulus_GPa": 41.1, "young_modulus_GPa": 106, "poisson_ratio": 0.29, "elastically_stable": true, "elastic_constants_GPa": {"C11": 191, "C12": 67.8, "C13": 66.7, "C22": 279, "C23": 22.3, "C33": 84.0, "C44": 17.1, "C55": 28.1, "C66": 72.2}, "density_g_per_cm3": 2.71, "hydrostatic_bulk_modulus_GPa": 71.9, "bulk_modulus_bounds_GPa": [71.9, 96.3], "shear_modulus_bounds_GPa": [32.3, 49.9], "universal_anisotropy_index": 3.1, "bulk_over_shear_modulus": 2.05, "young_moduli_along_x_y_z_GPa": [128, 255, 60.7], "linear_compressibilities_along_x_y_z_per_TPa": [0.55, 2.59, 10.8], "longitudinal_sound_speed_km_per_s": 7.16, "transverse_sound_speed_km_per_s": 3.89, "mean_sound_speed_km_per_s": 4.34, "debye_temperature_K": 581, "minimum_lattice_thermal_conductivity_W_per_m_K": 1.7}, "measured": ["Measured: density 2.7 g/cm³ (orthorhombic).", "Measured: density 2.702 g/cm³ (I)."], "ground_state": {"method": "r²SCAN", "program": "dft", "energy_above_hull_meV_per_atom": 22, "magnetic_order": "none"}, "notes_on_the_results": {"notes": ["The crystal is so anisotropic that its polycrystal's shear modulus, and what follows from that, is only a rough guide.", "The remaining notes are on the crystal's structure and ground state.", "The crystal lies 22 meV per atom above another structure of this formula, a measured one (COD 9009534) in space group Pccn."]}, "run_times": {"this_property": ["r²SCAN relaxation in a fixed cell for the elastic constants, 7 runs (28 atoms, 60 k-points): from 7 s (2 steps) to 21 s (6 steps) on 16 vCPUs (AMD EPYC), summing to 1.9 min."]}}